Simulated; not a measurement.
{"formula": "La3Sb2S", "space_group": "Immm", "property": "electric field gradients and quadrupole couplings", "method": {"name": "r²SCAN+rVV10", "program": "dft", "known_error": "In our tests on 74 crystals, 83 quadrupole couplings of various elements lay typically 10% from the measured ones, and within 25% four times in five, though small ones can be far off."}, "notes": ["The gradients are for atoms at rest. Vzz is the tensor's principal value of largest size. A coupling is the size of eQVzz/h, for the isotope's tabulated quadrupole moment Q (Stone, IAEA, INDC(NDS)-0833, 2021). A site's number counts its element's sites in the structure's order.", "Spin–orbit coupling is left out, which can move the gradients at and beside Sb. In our tests it moved some heavy elements' by next to nothing, and Bi's in Bi₂Se₃ by over half."], "caution": "Some of these results are doubtful; see the notes after them.", "structure": {"cell": {"a": 4.464, "b": 6.354, "c": 13.378}, "sites": [["La", "2a", 0, 0, 0], ["La", "4i", 0, 0, 0.3438], ["Sb", "4j", 0.5, 0, 0.1704], ["S", "2d", 0.5, 0, 0.5]], "relaxed_in": "r²SCAN+rVV10", "starting_structure": "a guess, made by putting other elements into a known structure and scaling its cell"}, "values": {"sites": {"La1": {"Vzz_1e21_V_per_m2": 11.4, "asymmetry": 0.06, "isotope": "139La", "quadrupole_coupling_size_MHz": 56.9, "highest_NQR_line_MHz": 12.2}, "La2": {"Vzz_1e21_V_per_m2": -4.18, "asymmetry": 0.43, "isotope": "139La", "quadrupole_coupling_size_MHz": 20.8, "highest_NQR_line_MHz": 4.38}, "Sb": {"Vzz_1e21_V_per_m2": -0.77, "asymmetry": 0.88, "Vzz_axis": "along a", "isotope": "121Sb", "quadrupole_coupling_size_MHz": 10.1, "highest_NQR_line_MHz": 2.72}, "S": {"Vzz_1e21_V_per_m2": -1.12, "asymmetry": 0.58, "isotope": "33S", "quadrupole_coupling_size_MHz": 1.89, "highest_NQR_line_MHz": 0.993}}}, "ground_state": {"method": "r²SCAN+rVV10", "program": "dft", "energy_above_hull_meV_per_atom": 37, "magnetic_order": "none"}, "notes_on_the_results": {"notes": ["At Sb, a coarser mesh of k-points changes the gradient by 6%.", "By Löwdin's projections, Sb's p orbital along the axis of Vzz holds 1.29 electrons, and the two across it 1.29 each on average. These counts move charge from anions to cations, so they compare only between sites with like neighbours, and to about 0.03 electron. In our tests an imbalance of under 0.2 electron followed the gradient poorly.", "At La1, La2 and S, a coarser mesh of k-points may change the gradient by up to a quarter, or by 0.04 × 10²¹ V/m² where it is small.", "Where the asymmetry is near 1, Vzz's sign and axis say little."]}, "run_times": {"this_property": ["r²SCAN+rVV10 single point with electric field gradients, 2 runs (6 atoms): 7 s (960 k-points) and 30 s (1,944 k-points) on 16 vCPUs.", "r²SCAN+rVV10 single point (6 atoms, 480 k-points): 19 s on 4 vCPUs (AMD EPYC).", "Together these used 11 vCPU-minutes."]}}